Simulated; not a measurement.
{"formula": "ScHf2Co", "space_group": "Pnma", "property": "electric field gradients and quadrupole couplings", "method": {"name": "r²SCAN", "program": "dft", "known_error": "In our tests on 74 crystals, 83 quadrupole couplings of various elements lay typically 10% from the measured ones, and within 25% four times in five, though small ones can be far off."}, "notes": ["The gradients are for atoms at rest. Vzz is the tensor's principal value of largest size. A coupling is the size of eQVzz/h, for the isotope's tabulated quadrupole moment Q (Stone, IAEA, INDC(NDS)-0833, 2021).", "Spin–orbit coupling is left out, which can move the gradients at and beside Hf. In our tests it moved some heavy elements' by next to nothing, and Bi's in Bi₂Se₃ by over half.", "The remaining notes are on the crystal's structure and ground state.", "r²SCAN puts the magnetic metals Cr, Fe and Co too low in energy beside many of their compounds, so one that has been made can seem unstable, most of all where that element is among its competing phases."], "caution": "Some of these results are doubtful; see the notes after them.", "values": {"sites": {"Sc": {"Vzz_1e21_V_per_m2": -2.13, "asymmetry": 0.63, "Vzz_axis": "towards a neighbouring Co", "isotope": "45Sc", "quadrupole_coupling_size_MHz": 11.3, "highest_NQR_line_MHz": 2.33}, "Hf": {"Vzz_1e21_V_per_m2": 15.9, "asymmetry": 0.68, "isotope": "177Hf", "quadrupole_coupling_size_MHz": 1292, "highest_NQR_line_MHz": 263}, "Co": {"Vzz_1e21_V_per_m2": 8.11, "asymmetry": 0.11, "isotope": "59Co", "quadrupole_coupling_size_MHz": 82.3, "highest_NQR_line_MHz": 17.6}}}, "structure": {"cell": {"a": 6.144, "b": 8.937, "c": 5.701}, "sites": [["Sc", "4c", 0.0284, 0.25, 0.142], ["Hf", "8d", 0.1725, 0.0616, 0.6773], ["Co", "4c", 0.3853, 0.25, 0.9226]], "relaxed_in": "r²SCAN", "starting_structure": "a calculated one from the Alexandria database"}, "ground_state": {"method": "r²SCAN", "program": "dft", "energy_above_hull_meV_per_atom": 86, "magnetic_order": "none"}, "notes_on_the_results": {"notes": ["At Hf and Co, a coarser mesh of k-points may change the gradient by up to a quarter, or by 0.04 × 10²¹ V/m² where it is small."]}, "run_times": {"this_property": ["r²SCAN single point with electric field gradients, 2 runs (16 atoms): 41 s (294 k-points) and 52 s (560 k-points) on 16 vCPUs (Intel Xeon)."]}}